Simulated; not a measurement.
{"formula": "Sn(SeO3)2", "space_group": "Pa-3", "property": "orbital make-up of the electronic states", "method": {"name": "r²SCAN, with Löwdin's projections of the states", "program": "our DFT code", "known_error": "In our tests on 61 crystals, our DFT code and VASP agreed within 0.05 eV on a centre and 1 point on a share nine times in ten, but another choice of orbitals often changes a share by 10 to 60% of itself, and typically moves a centre by 0.1 eV, or by 0.3 for an early metal's d and 0.7 for a metal's p."}, "notes": ["Our DFT code projects the states on free atoms' orbitals, made orthogonal by Löwdin's method, and our own script averages over energy, so counts and shares are approximate.", "A shell's centre is the mean energy of the middle 80% of its filled states, over all its element's atoms, and its marks are the means around their 10% and 90% points. Its count includes its share of the bonds, so a formally empty shell has one too.", "What a shell has below the lowest energy that is counted, as in the 2s bands of N, O and F, is left out, so its count can be short.", "Energies are from the valence-band top, and states are counted down to −12 eV, or −17 for Sn 5s. A shell may have gaps between its marks, so its centre is a mean and needn't be a level. Weight in a distant band can pull a mark far out, and the centre too.", "The shares of the highest filled and the lowest empty state are means over any states that are degenerate with them. Those within 0.3 eV can differ, since a flatter band nearby can outweigh that state.", "The rest of the states lies in shells that aren't named, such as most elements' outer s, or in no orbital, as between the atoms.", "These states are calculated without spin–orbit coupling, which would split Se 4p and Sn 5p.", "The remaining notes are on the crystal's structure and ground state.", "The gap in r²SCAN is typically 20 to 30% too narrow, by our tests."], "values": {"filled_shells": {"Sn 5s": {"electrons_per_atom": 0.6, "centre_eV": -7.21, "lower_mark_eV": -10.9, "upper_mark_eV": -3.4}, "Sn 5p": {"electrons_per_atom": 1.0, "centre_eV": -4.66, "lower_mark_eV": -8.5, "upper_mark_eV": -1.9}, "Se 4p": {"electrons_per_atom": 2.1, "centre_eV": -4.44, "lower_mark_eV": -6.4, "upper_mark_eV": -0.7}, "O 2p": {"electrons_per_atom": 4.9, "centre_eV": -2.34, "lower_mark_eV": -6.3, "upper_mark_eV": -0.4}}, "shares_within_0.3_eV_of_the_valence_band_top_percent": {"O 2p": 83, "Se 4p": 9, "the rest": 8}, "shares_within_0.3_eV_of_the_conduction_band_bottom_percent": {"Sn 5s": 45, "Se 4p": 19, "O 2p": 13, "the rest": 23}, "shares_of_the_highest_filled_state_percent": {"O 2p": 83, "Se 4p": 9, "the rest": 8}, "shares_of_the_lowest_empty_state_percent": {"Sn 5s": 46, "Se 4p": 19, "O 2p": 11, "the rest": 24}}, "structure": {"cell": {"a": 8.226}, "sites": [["Sn", "4a", 0, 0, 0], ["Se", "8c", 0.3332, 0.3332, 0.3332], ["O", "24d", 0.0332, 0.7446, 0.465]], "relaxed_in": "r²SCAN", "starting_structure": "a calculated one from the Materials Project"}, "ground_state": {"method": "r²SCAN", "program": "our DFT code", "energy_above_hull_meV_per_atom": 0, "magnetic_order": "none"}, "run_times": {"this_property": ["Our DFT code, r²SCAN single point with density of states (36 atoms, 3×3×3 k-mesh, 7×7×7 k-mesh for the density of states): 27 s on 16 vCPUs (AMD EPYC)."]}}